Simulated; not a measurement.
{"material": "amorphous Si₄₈B₃₀Al₁₄Sr₈ oxide", "nominal_atomic_percent": {"Al": 5.19, "B": 11.11, "O": 62.96, "Si": 17.78, "Sr": 2.96}, "how_its_cells_were_made": "The learned potential PET-MAD-S 1.6 cooled 6 melts of about 99 atoms (starting temperature 4200 to 4500 K) at 120 K/ps, with its pressure corrected to DFT's, to 45% of their starting temperature, and then to 300 K in a few ps. VASP, in r²SCAN+rVV10 without spin, then relaxed each glass's atoms and volume at 0 K. Springs kept the hot anions from pairing. So fast a quench leaves more disorder than a real glass has, and the composition may really crystallise or unmix.", "cell": "Number 3 of 5. One cell's values scatter about the glass's.", "atoms_in_the_cell": {"Al": 5, "B": 11, "O": 61, "Si": 17, "Sr": 3}, "structure": {"method": "A learned potential's quench, last relaxed in r²SCAN+rVV10 by our DFT code.", "cubic_cell_side_angstrom": 10.912, "positions_angstrom": {"Al": [[1.8, 6.3, 0.58], [4.98, 1.38, 1.66], [7.96, 1.73, 6.4], [10.23, 10.22, 8.22], [4.26, 5.7, 10.42]], "B": [[10.51, 5.92, 9.26], [2.63, 8.39, 10.47], [7.34, 6.43, 3.81], [0.6, 8.09, 9.26], [5.84, 5.88, 1.9], [6.15, 3.51, 2.68], [8.41, 5.5, 10.51], [9.11, 10.66, 4.5], [3.0, 6.88, 5.93], [8.28, 3.77, 1.27], [7.52, 9.04, 6.93]], "O": [[3.08, 7.01, 10.34], [9.36, 2.17, 7.29], [3.47, 10.7, 4.76], [7.11, 3.03, 5.61], [1.67, 2.4, 10.08], [5.33, 6.36, 0.75], [7.88, 0.85, 9.54], [3.94, 9.17, 7.84], [8.3, 8.05, 6.47], [10.45, 8.54, 8.56], [9.51, 0.39, 3.37], [5.57, 10.52, 9.24], [8.18, 0.33, 5.33], [7.82, 9.61, 2.21], [10.62, 5.78, 7.92], [8.03, 5.16, 0.85], [5.97, 7.38, 8.13], [0.87, 4.73, 5.94], [5.21, 5.12, 9.1], [6.55, 1.09, 7.26], [7.22, 5.14, 7.25], [6.58, 6.75, 2.69], [7.45, 3.42, 2.46], [9.03, 0.66, 0.86], [9.65, 3.48, 1.61], [3.73, 2.29, 0.92], [9.66, 5.2, 10.0], [3.73, 9.33, 10.54], [2.04, 6.83, 6.89], [1.12, 8.0, 3.22], [2.79, 6.15, 2.15], [10.6, 10.91, 6.68], [0.38, 5.59, 1.23], [6.87, 5.49, 4.68], [9.6, 9.38, 4.67], [1.78, 8.25, 0.83], [1.45, 3.25, 1.65], [8.5, 7.09, 4.02], [10.45, 9.52, 1.6], [10.62, 7.14, 5.65], [2.97, 0.48, 8.94], [1.95, 10.36, 2.47], [4.28, 7.31, 6.1], [0.29, 4.34, 3.56], [5.39, 4.65, 2.4], [2.88, 4.64, 10.89], [2.73, 6.41, 4.65], [6.35, 0.89, 0.75], [6.21, 9.22, 6.45], [7.58, 6.21, 9.67], [5.35, 2.44, 3.09], [0.5, 6.81, 9.87], [0.24, 0.27, 9.33], [3.69, 8.49, 3.19], [4.57, 10.76, 2.42], [7.97, 9.88, 7.95], [9.22, 4.53, 5.43], [1.74, 8.79, 9.43], [1.2, 1.97, 7.58], [7.86, 2.97, 0.14], [0.01, 2.36, 5.26]], "Si": [[2.58, 7.28, 3.27], [9.15, 10.45, 2.01], [1.01, 9.11, 2.01], [7.78, 1.38, 0.17], [7.62, 4.54, 5.78], [0.56, 6.16, 6.61], [0.09, 4.19, 1.93], [9.29, 7.91, 5.18], [3.97, 10.15, 9.13], [5.05, 8.25, 7.15], [10.77, 1.61, 6.72], [2.46, 3.09, 0.36], [3.34, 10.13, 3.31], [10.67, 3.95, 5.03], [6.89, 0.17, 8.52], [1.5, 1.21, 9.0], [6.51, 5.87, 8.52]], "Sr": [[5.87, 8.92, 1.23], [5.66, 0.6, 4.9], [3.08, 4.05, 3.41]]}}, "density": {"method": "The volume that VASP's r²SCAN+rVV10 gave after the learned potential's quench.", "known_error": "It was 4% from the measured density (root mean square) in 45 oxide glasses and dense films.", "g_per_cm3": 2.52}, "thermal_conductivity": {"method": "Calculated by the harmonic theory of Allen and Feldman, in r²SCAN+rVV10 without spin, by our plane-wave PAW DFT code. That relaxed the cell's atoms again at its volume, to 0.003 eV/Å, and found its force constants by perturbation theory, at 500 eV and Γ. They were interpolated to 4×4×4 wavevectors, with the long-ranged forces of the Born charges. A mode's diffusivity sums its couplings to the others by the heat flux, and we gave that sum's delta function a Gaussian's standard deviation of 1.6 meV, which is four spacings of the lower half of the modes. The modes have Bose–Einstein statistics, and the structure is frozen at every temperature. Anharmonicity, the long free paths of sound waves, any electrons' heat and a film's interfaces are left out.", "known_error": "It usually reads low, and it failed its check on films. For about 55 bulk oxide glasses at room temperature, it gave a median 0.8 of the measured value, and 0.65 to 1.1 for eight in ten. About a quarter of those were measured as diffusivities, which we multiplied by our own heat capacities. For 19 oxide and nitride films the median was 0.8 too, but that range was 0.5 to 1.6, and it predicted the changes between one laboratory's films no better than assuming none. In–Zn and In–Ga–Zn oxides read 0.45 to 0.75, and no oxide of Hf or Zr could be checked. Other temperatures are nearly unchecked, and the cold values can be much lower still, as Si₃N₄'s was at 100 K.", "at_300_k_w_per_m_k": 0.829, "along_x_y_and_z_at_300_k_w_per_m_k": [0.844, 0.826, 0.817], "by_temperature_w_per_m_k": {"100 K": 0.41, "150 K": 0.569, "200 K": 0.682, "250 K": 0.766, "300 K": 0.829, "400 K": 0.917, "500 K": 0.974, "600 K": 1.01}}, "dielectric_response": {"method": "Perturbation theory in r²SCAN+rVV10 by our DFT code, on a shifted 2×2×2 mesh, with the ions' part from the harmonic modes at Γ. One soft mode can dominate that part in a cell.", "known_error": "These weren't themselves checked against measurements. In 356 oxide cells both constants were a median 2% above those of a method in VASP, whose static constant erred by about 25% against measured oxides. That one was 1.6 to 1.8 times too high for five of nine films with much La or Zr, and only 0.4 to 0.6 of the four highest measured constants, those of Nb₂O₅, SrTa₂O₆, LaLuO₃ and a bismuth borate.", "electronic_dielectric_constant": 2.33, "static_dielectric_constant": 5.55, "mean_born_charges_e": {"Al": 2.68, "B": 2.28, "O": -1.64, "Si": 3.2, "Sr": 2.41}}, "notes_on_the_results": {"remarks": ["One melt gave no relaxation. The relaxation stalled."]}, "run_times": ["r²SCAN+rVV10 relaxation, perturbation theory with a field and Allen–Feldman sums in our DFT code (97 atoms): 386 s on 16 vCPUs (AMD EPYC)."]}